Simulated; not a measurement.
{"film": "amorphous In–Ga–Zn oxide (In:Ga:Zn = 5:1:6)", "defect": "one added H", "method": "Plane-wave PAW DFT in VASP 6.6.1, with the potentials In_d, Ga_d_GW, Zn, O and H, at 450 eV, in a periodic amorphous cell of about 72 metal atoms, made self-consistent at the one k-point (¼, ¼, ¼). Each run begins with a rough one in PBEsol, which in a charged cell gives a BRMIX warning, as it starts from neutral atoms. Every run is a single point at a structure that r²SCAN relaxed in our DFT code, in a cell that a learned potential had quenched. A defect's structure is a minimum from a search about one site. It needn't be the lowest there, nor its charge the stable one. The cell has one defect for about 100 O, and a uniform background cancels any charge. Its O are matched to the perfect film's by the least movement, which also names any vacant site, and a distance from the defect is from the nearest of that site and its H. r²SCAN and LAK are meta-GGAs, and HSE06 is a screened hybrid. A quadrupole coupling, as NMR sees it, is C_Q = eQV_zz/h, where V_zz is the largest principal value in size of the electric field gradient at the nucleus, with the atoms at rest and no spin. η is that tensor's asymmetry, from 0 to 1, and near 1 the sign of C_Q means little. Q is 2.85783 for ²H, −25.58 for ¹⁷O, 772 for ¹¹⁵In, 107 for ⁷¹Ga and 122 for ⁶⁷Zn, in mb (Pyykkö, Mol. Phys. 116, 1328, 2018), the last good to 8%. The cores are frozen, so their polarisation is left out. The atoms described are any H, any hydroxyl's O, the nearest metal to any H on metal and, where electrons are trapped, the nearby metal or pair of metals whose spheres gain most s electrons in r²SCAN. Beside an H, those must also match the metals that hold the electrons in our DFT code. If that leaves no O or no metal, the most changed one is added, which is that within 4 Å whose 1s level the defect moves most, up or down. In, Ga and Zn count as bonded to O within 2.65, 2.35 and 2.5 Å, and to H within 2.45, 2.2 and 2.25, and H to O within 1.3.", "film's_making": "The film is modelled by 7 cubic, periodic and stoichiometric cells of 162 atoms, with no surface and no hydrogen of their own. A learned potential cooled each from a melt, at 10 K/ps from 1,900 to 700 K, at no pressure. 1 more of this film's cells was dropped for beginning to crystallise. r²SCAN relaxed the cells to zero pressure, though a cube keeps a shear stress of about 1 GPa, and aged them: it put a vacancy (neutral, and +2) or a proton at each O, or a hydride beside each metal atom, relaxed, undid that and relaxed again, and kept any form that was over 0.04 eV lower with no O–O or metal–metal bond. A wider search can still find lower ones. A sputtered or ALD film isn't made so, and its structure may differ.", "known_errors": "Against PySCF's r²SCAN with all electrons in 11 small molecules, the gradients at In, Ga and Zn were on average 10 to 12% too small with the usual potentials, and 2 to 4% with semicore ones, which free the next s and p shells. With either they were about 4% too small at O, and 3% too large at H. In four cells of amorphous InGaZnO₄, semicore potentials raised In's by 10%, Ga's by 9% and Zn's by 4%. No value here is corrected for that. In five defects' cells with the usual potentials, a cutoff of 600 eV or four k-points moved an element's in r²SCAN by under 1% on average. No larger cell was tried, and no second code has repeated a film.", "lab_check": "Against seven measured couplings of Zn, Ga and O in crystalline oxides and hydroxides, r²SCAN's median miss was 20%, which misses our bar of 15%, LAK's 20% and HSE06's 18%. r²SCAN's were 20 to 26% too small at three Ga, 43% at the one Zn, and up to 17% too large at three O. With semicore potentials, which we tried afterwards, its median miss was 18%. We found none at In or H, or in a film.", "series": "Quadrupole couplings: added H atoms in amorphous In–Ga–Zn oxide (In:Ga:Zn = 5:1:6)", "cell": {"name": "cell 1, site 149", "atoms_with_no_defect": "In30 Ga6 Zn36 O90", "side_Å": 12.66, "film's_density_g/cm³": 6.14}, "charge": "−1", "hydrogen_is": "H on metal", "atoms_within_4_Å_of_the_defect_or_described_below,_by_their_numbers_in_this_cell,_xyz_in_Å": "H 162: 0.00 0.00 0.00; In 25: -1.32 0.57 1.14; Zn 63: 2.12 -0.59 -0.21; Zn 40: 1.04 -0.58 2.24; O 148: -0.96 1.36 -2.04; O 90: 1.28 2.30 -0.46; O 129: -0.79 -1.40 2.15; O 149: 0.43 1.36 2.34; O 83: 1.56 -1.12 -2.03; O 94: 1.61 -2.21 0.88; O 85: -2.97 -0.44 0.13; O 82: 2.78 0.31 1.42; Zn 39: -0.48 3.11 -0.60; O 104: -0.87 -2.98 -0.83; In 10: 0.44 0.20 -3.28; In 11: -2.69 0.08 -1.94; In 17: -0.27 -3.14 1.17; O 115: -1.88 2.72 0.84; Zn 44: 0.42 -2.68 -2.12; In 26: 2.14 2.32 1.43; O 143: -2.06 0.80 3.12", "about_this_form": ["This form came from a search for H on metal, which usually isn't the lowest at this charge: in r²SCAN a hydroxyl beside a metal–metal bond is often lower."], "nuclei": [{"nucleus": "²H of atom 162", "is": "an H on metal", "neighbours_(and_how_many_O_each_metal_has)": "In at 1.84 Å (5 O), Zn at 2.21 Å (4 O); nearest O at 2.63 and 2.67 Å", "C_Q_MHz": {"r²SCAN": 0.046, "LAK": 0.048, "HSE06": 0.047}, "η": {"r²SCAN": 0.16, "LAK": 0.16, "HSE06": 0.17}}, {"nucleus": "¹⁷O of atom 149", "is": "the most changed O within 4 Å", "neighbours_(and_how_many_O_each_metal_has)": "Zn at 1.95 Å (5 O), Zn at 2.04 Å (5 O), In at 2.15 Å (5 O), In at 2.27 Å (5 O)", "from_the_defect_Å": 2.74, "in_the_perfect_film": "Zn at 2.02 Å (5 O), Zn at 2.03 Å (5 O), In at 2.17 Å (5 O), In at 2.19 Å (5 O)", "moved_from_there_Å": 0.17, "in_the_perfect_film_in_r²SCAN": {"C_Q_MHz": 2.38, "η": 0.6}, "C_Q_MHz": {"r²SCAN": -2.38, "LAK": -2.32, "HSE06": -2.44}, "η": {"r²SCAN": 0.41, "LAK": 0.41, "HSE06": 0.41}}, {"nucleus": "¹¹⁵In of atom 25", "is": "the nearest metal to an H on metal", "neighbours": "O at 2.13, 2.18, 2.24, 2.27 and 2.27 Å; H at 1.84 Å; nearest metal Zn at 2.85 Å", "from_the_defect_Å": 1.84, "in_the_perfect_film": "O at 2.07, 2.08, 2.17, 2.17 and 2.23 Å; nearest metal Zn at 3.01 Å", "moved_from_there_Å": 0.23, "in_the_perfect_film_in_r²SCAN": {"C_Q_MHz": 211, "η": 0.98}, "C_Q_MHz": {"r²SCAN": -250, "LAK": -252, "HSE06": -261}, "η": {"r²SCAN": 0.49, "LAK": 0.48, "HSE06": 0.49}}], "other_atoms_within_4_Å": {"columns": "the atom (and its neighbours), its distance from the defect in Å, C_Q in MHz in the perfect film in r²SCAN, the same here in r²SCAN, LAK and HSE06, and η here in r²SCAN", "rows": ["Zn 63 (4 O and 1 H, was 4 O) 2.21 26.9 23.5 24.0 24.0 0.95", "Zn 40 (5 O) 2.54 14.0 15.2 15.5 15.3 0.11", "O 148 (In3Zn) 2.63 -2.10 -2.45 -2.42 -2.52 0.77", "O 90 (In2Zn) 2.67 3.85 4.35 4.08 4.57 0.49", "O 129 (In3Zn) 2.68 2.13 2.23 2.09 2.39 0.50", "O 83 (In2Zn2, was InZn2) 2.80 3.98 2.85 2.71 2.98 0.72", "O 94 (In2Zn2) 2.87 2.94 3.12 2.89 3.31 0.91", "O 85 (In2Zn2) 3.01 4.19 2.66 2.50 2.80 0.69", "O 82 (InZn3) 3.14 3.22 3.50 3.33 3.60 0.15", "Zn 39 (5 O) 3.20 -20.3 -21.9 -22.4 -22.6 0.17", "O 104 (In2Zn) 3.22 3.20 3.10 2.72 3.31 0.75", "In 10 (6 O) 3.32 185 166 164 175 0.82", "In 11 (5 O, was 6 O) 3.32 313 315 312 331 0.32", "In 17 (5 O) 3.37 252 216 212 228 0.65", "O 115 (InZn3) 3.41 2.10 2.12 2.00 2.19 0.53", "Zn 44 (4 O) 3.44 36.7 39.8 40.5 40.4 0.46", "In 26 (5 O) 3.46 179 176 173 187 0.10", "O 143 (In3Zn) 3.82 -1.05 -1.72 -1.56 -1.92 0.80"]}, "run_times": ["r²SCAN ground state, with core levels and field gradients, in VASP, 2 runs (162 to 163 atoms): 582 to 756 s each on 16 vCPUs (AMD EPYC).", "LAK ground state, with core levels and field gradients, in VASP (163 atoms): 752 s on 16 vCPUs (AMD EPYC).", "HSE06 ground state, with core levels and field gradients, in VASP (163 atoms): 2,284 s on 16 vCPUs (AMD EPYC)."]}